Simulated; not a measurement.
{"formula": "MgZr3", "space_group": "I4/mmm", "property": "Bader charges", "method": {"name": "r²SCAN, with Bader's analysis of the density", "program": "our DFT code", "known_error": "In our tests on over 100 crystals, our DFT code's and VASP's mean charges of an element differed by 0.01 e in the median, and by about 0.3 e at most, in perchlorates, where our DFT code's match a calculation with all the electrons."}, "notes": ["Sites are numbered by element in the order of the structure's list, and are given only where an element's atoms differ by 0.05 e or more.", "A Bader charge is not an oxidation state: in a salt it's usually smaller, and in an alloy it also counts how the atoms share the space.", "Our own script averages the atoms' charges, and gives any maximum of the density on a bond between two like atoms of a non-metal or metalloid to those atoms.", "Electrons between the atoms, as in an electride, count as an atom's unless the density has a maximum there."], "caution": "The crystal's structure or ground state is in some doubt; see the notes after the results.", "values": {"mean_charges_e": {"Mg": 1.42, "Zr": -0.47}, "charges_of_unlike_sites_e": {"Zr1": -0.46, "Zr2": -0.35, "Zr3": -0.61}, "mean_basin_volumes_Å3": {"Mg": 6.7, "Zr": 27.7}}, "structure": {"cell": {"a": 4.464, "c": 18.032}, "sites": [["Mg", "4e", 0, 0, 0.1246], ["Zr", "4c", 0, 0.5, 0], ["Zr", "4d", 0, 0.5, 0.25], ["Zr", "4e", 0, 0, 0.3753]], "relaxed_in": "r²SCAN", "starting_structure": "a calculated one from the Alexandria database"}, "ground_state": {"method": "r²SCAN", "program": "our DFT code", "energy_above_hull_meV_per_atom": 51, "magnetic_order": "none"}, "notes_on_the_results": {"notes": ["The remaining notes are on the crystal's structure and ground state.", "Another structure of this formula, one from Alexandria in space group P4/mmm, lies 16 meV per atom below the crystal."]}, "run_times": {"this_property": ["Our DFT code, r²SCAN single point with Bader charges (8 atoms, 512 k-points): 31 s on 4 vCPUs (Intel Xeon)."]}}